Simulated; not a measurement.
{"formula": "TaPd5", "space_group": "Cmmm", "property": "Bader charges", "method": {"name": "r²SCAN, with Bader's analysis of the density", "program": "our DFT code", "known_error": "In our tests on over 100 crystals, our DFT code's and VASP's mean charges of an element differed by 0.01 e in the median, and by about 0.3 e at most, in perchlorates, where our DFT code's match a calculation with all the electrons."}, "notes": ["Sites are numbered by element in the order of the structure's list, and are given only where an element's atoms differ by 0.05 e or more.", "A Bader charge is not an oxidation state: in a salt it's usually smaller, and in an alloy it also counts how the atoms share the space.", "Our own script averages the atoms' charges, and gives any maximum of the density on a bond between two like atoms of a non-metal or metalloid to those atoms.", "Electrons between the atoms, as in an electride, count as an atom's unless the density has a maximum there.", "The values leave out spin–orbit coupling."], "structure": {"cell": {"a": 3.951, "b": 11.634, "c": 3.96}, "sites": [["Ta", "2a", 0, 0, 0], ["Pd", "2c", 0.5, 0, 0.5], ["Pd", "4i", 0, 0.3407, 0], ["Pd", "4j", 0, 0.1637, 0.5]], "relaxed_in": "r²SCAN", "starting_structure": "a calculated one from the Alexandria database"}, "values": {"mean_charges_e": {"Ta": 1.67, "Pd": -0.33}, "charges_of_unlike_sites_e": {"Pd1": -0.41, "Pd2": -0.32, "Pd3": -0.31}, "mean_basin_volumes_Å3": {"Ta": 12.6, "Pd": 15.7}}, "ground_state": {"method": "r²SCAN", "program": "our DFT code", "energy_above_hull_meV_per_atom": 0, "magnetic_order": "none"}, "run_times": {"this_property": ["Our DFT code, r²SCAN single point with Bader charges (6 atoms, 972 k-points): 20 s on 4 vCPUs (AMD EPYC)."]}}